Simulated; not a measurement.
{"formula": "NaMgHSe", "space_group": "R-3m", "property": "refractive index and optical absorption", "method": {"name": "r²SCAN by independent particles, moved to HSE06's gap, without excitons, local fields, phonons or spin–orbit coupling", "program": "dft", "known_error": "In our tests on 54 crystals with direct gaps over 1.2 eV, it missed the refractive index measured below the gap by 3% on average, while Abbe numbers were about a quarter too high, and absorption near the edge was often only half the measured."}, "notes": ["The remaining notes are on the crystal's structure and ground state.", "The gap in r²SCAN is typically 20 to 30% too narrow, by our tests."], "structure": {"cell": {"a": 4.079, "c": 34.408}, "sites": [["Na", "3a", 0, 0, 0], ["Na", "3b", 0, 0, 0.5], ["Mg", "6c", 0, 0, 0.2477], ["H", "6c", 0, 0, 0.195], ["Se", "6c", 0, 0, 0.3892]], "relaxed_in": "r²SCAN", "starting_structure": "a calculated one from the Alexandria database"}, "values": {"refractive_index_at_long_wavelengths": 1.92, "electronic_permittivity": 3.7, "refractive_index_at_589_nm": 1.99, "refractive_index_at_589_nm_by_polarisation": {"across c": 2.01, "along c": 1.96}, "birefringence_at_long_wavelengths": 0.045, "birefringence_at_589_nm": 0.05, "abbe_number": 19, "onset_of_direct_absorption_at_1_per_μm_eV": 4.37, "onset_above_band_gap_eV": 0.32, "onset_of_direct_absorption_at_10_per_μm_eV": 4.73, "direct_absorption_at_589_nm_per_μm": 0, "efficiency_of_an_ideal_solar_cell_0.5_μm_thick_by_direct_absorption_percent": 0.0}, "ground_state": {"method": "r²SCAN", "program": "dft", "energy_above_hull_meV_per_atom": 29, "magnetic_order": "none"}, "notes_on_the_results": {"notes": ["Every transition is moved up by 0.30 eV, which makes the least direct gap 4.23 eV, as in HSE06. The band gap in HSE06 is 4.04 eV, and without phonons nothing is absorbed between the two.", "The transition across r²SCAN's least direct gap, at Γ, is allowed: its Kane energy 2|p|²/m is 2.80 eV, as a mean over polarisations (0.00 across c and 8.4 along c).", "Some polarisation reaches 1 per μm at 4.25 eV, and at 4.44 eV all of them do, a spread of 0.19 eV. By axis, it is first reached at 4.44 eV across c and 4.25 eV along c.", "Up to 11 eV, the mean ε₂, smoothed by 0.1 eV, has peaks of 6.2 at 5.8 eV and 7.7 at 6.6 eV.", "The onsets share the error of HSE06's gap. In our tests on crystals other than halides to which it gave 4 to 6 eV, HSE06 missed 14 measured band gaps by 0.4 eV on average, nearly always too narrow, and 28 edges of absorption by as much, either way."]}, "run_times": {"this_property": ["HSE06 single point with band energies (8 atoms, 49 k-points, bands at 3 k-points): 5 s on 16 vCPUs (AMD EPYC).", "r²SCAN single point with independent-particle optics (8 atoms, 98 k-points, 69 bands, k·p interpolation between the k-points): 23 s on 4 vCPUs (Intel Xeon).", "r²SCAN single point with independent-particle optics (8 atoms, 98 k-points, 1 k-point for the optics, 18 empty bands): 8 s on 4 vCPUs (Intel Xeon).", "Together these used 3.4 vCPU-minutes."]}}